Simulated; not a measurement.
{"formula": "BiCoSe", "space_group": "P2_13", "property": "doping limits", "method": {"name": "r²SCAN supercells of the charged native defects, at one k-point, corrected for their size, and set against HSE06's band edges", "program": "VASP 6.6.1, with our DFT code for the band edges and the permittivity, and pydefect 0.10.1 for the correction", "known_error": "Where two crystals' limits differed by 0.75 eV or more, the one with the lower value had reached the higher measured carrier density in 26 of 26 p-type pairs, mostly against three oxides, and 36 of 47 n-type ones, and in wide gaps the limits can be too hopeful by 0.7 eV or more."}, "notes": ["A limit is the Fermi level at which the first of these native defects costs nothing, and says nothing of whether a dopant dissolves or is shallow.", "The remaining notes are on the crystal's structure and ground state.", "Without spin–orbit coupling, the gap in r²SCAN of a compound of Pb, Bi or Po can be far wider than the real one, as it is in PbTe and Bi₂Te₃.", "With spin–orbit coupling a gap in r²SCAN is usually too narrow, so it needn't be nearer the real one than the gap without.", "r²SCAN puts the magnetic metals Cr, Fe and Co too low in energy beside many of their compounds, so this crystal's energy above the hull may be too high."], "caution": "Some of these results are doubtful; see the notes after them.", "values": {"host_band_gap_eV": 0.82, "p_type_limit_above_valence_band_eV": -0.06, "n_type_limit_below_conduction_band_eV": -0.25, "growth_for_these_limits": "the only one that competing phases leave"}, "structure": {"cell": {"a": 6.133}, "sites": [["Bi", "4a", 0.3658, 0.3658, 0.3658], ["Co", "4a", 0.0172, 0.0172, 0.0172], ["Se", "4a", 0.6257, 0.6257, 0.6257]], "relaxed_in": "r²SCAN", "starting_structure": "a calculated one from the Alexandria database"}, "ground_state": {"method": "r²SCAN", "program": "our DFT code", "energy_above_hull_meV_per_atom": 115, "magnetic_order": "none"}, "notes_on_the_results": {"notes": ["The limits are from vacancies of Bi, Co and Se; interstitial Bi, Co and Se; the antisites Bi on Co, Bi on Se, Co on Bi, Co on Se, Se on Bi and Se on Co. Net charges are in brackets, with any spin. The elements' usual charges are no guide here, so each is taken with its electrons paired at growing charges of both signs, up to one that is too great for it, and beyond 4 only as far as its ions' full charges lead. Unpaired electrons are tried where one of those states has a level for them. A listed state needn't be the defect's stable one anywhere in the gap, and at a high charge may include carriers that the host traps beside it. High spins are tried on an added Co atom, but seldom on those around a defect. A defect that rebuilds its bonds in a way that wasn't calculated may cost less, which would make a limit too hopeful. The supercell has 48 atoms, and its images lie 10.6 Å apart. There, at one mean-value k-point, away from Γ, VASP relaxed 185 defect structures with PBEsol, and then, with r²SCAN, each defect's best at each charge that it held. A relaxation stops, often at its first step in the second functional, once it is predicted to gain under 4 meV more in the first or 8 meV in the second, and that gain is counted. One that runs out of steps may have up to 50 meV left. The size correction (after Kumagai and Oba) uses a static permittivity of 35, from our DFT code's perturbation theory with r²SCAN. That functional gives this crystal a direct gap of only 0.54 eV, so the permittivity is a rough one, from a coarse k-mesh that avoids the points of high symmetry.", "Aligned by the mean electrostatic potential, HSE06's valence-band top lies 0.29 eV below r²SCAN's, and its conduction-band bottom 0.16 eV above r²SCAN's, whose gap is 0.37 eV with the supercell's settings. These values leave out spin–orbit coupling, which narrows the ground state's gap by 0.11 eV. HSE06 may make the gap of a non-magnetic compound of Co far too wide, as it does that of pyrite, FeS₂, by over 1 eV, and the limits then too deep. The chemical potentials are bounded by the crystal's competing phases, calculated in our DFT code with r²SCAN at 0 K. Any lower form of its own formula is ignored. These energies put the crystal 115 meV per atom above its competing phases of other formulas, so it is taken as level with them, which narrows the chemical potentials' range or fixes them. No growth is in equilibrium with so unstable a crystal. Its own atoms' chemical potentials are on average 0.12 eV higher than those that are used, and one element's may be many times that, which could shift a limit either way.", "p-type limit: −0.06 eV, counted from the valence-band top into the gap, and so inside the band. Only with the Fermi level there would Se on Bi (+) cost nothing. By HSE06's edges that is too near the edge to tell whether p-type doping is hindered. This is with chemical potentials, counted from the elements at 0 K, of 0.00 eV for Bi, 0.00 eV for Co and −0.72 eV for Se, in equilibrium with elemental Bi, elemental Co and solid Bi₂Se₃ from the Materials Project.", "In that growth, with the Fermi level at the valence-band top, the formation energies, in the order in which the donors would pin it, are 0.06 eV for Se on Bi (+), 0.46 eV for Se on Co (3+, spin 1), 0.77 eV for Bi on Co (4+, spin 1), 1.37 eV for Bi on Co (5+, spin 1/2), 0.86 eV for Bi on Co (3+, spin 1/2), 0.93 eV for the Bi vacancy (3+, spin 1), 1.01 eV for the Co vacancy (3+), 0.70 eV for Se on Co (2+, spin 1/2), 1.87 eV for interstitial Se (5+, spin 1/2), 0.75 eV for the Co vacancy (2+, spin 1/2), 1.68 eV for interstitial Co (4+, spin 1/2), 1.29 eV for interstitial Co (3+, spin 1), 2.14 eV for interstitial Se (4+), 2.15 eV for interstitial Bi (4+, spin 1/2), 2.75 eV for interstitial Bi (5+), 1.12 eV for Bi on Co (2+, spin 1), 1.13 eV for the Bi vacancy (2+, spin 3/2), 0.65 eV for the Co vacancy (+, spin 1), 1.42 eV for interstitial Co (2+, spin 3/2), 2.38 eV for interstitial Bi (3+), 1.05 eV for Se on Co (+), 3.62 eV for interstitial Se (3+, spin 1/2), 3.98 eV for Co on Se (3+), 1.46 eV for Bi on Co (+, spin 1/2), 1.69 eV for interstitial Co (+, spin 1), 3.90 eV for interstitial Se (2+), 2.03 eV for Co on Se (+, spin 1), 2.06 eV for the Bi vacancy (+) and 6.29 eV for interstitial Bi (+). Where a defect costs more at a greater charge, by these energies it never takes that charge with the Fermi level in the gap. Se on Bi (+) has 3 Co at 2.47 Å and 1 Se at 2.64 Å, where Bi had 3 Co at 2.63 Å and 1 Se at 2.76 Å.", "n-type limit: −0.25 eV, counted from the conduction-band bottom into the gap, and so inside the band. Only with the Fermi level there would the Co vacancy (3−) cost nothing. By HSE06's edges that is too near the edge to tell whether n-type doping is hindered. This is in the same growth.", "In that growth, with the Fermi level at the conduction-band bottom, the formation energies, in the order in which the acceptors would pin it, are 0.76 eV for the Co vacancy (3−), 0.79 eV for the Co vacancy (2−, spin 1/2), 0.64 eV for the Co vacancy (−, spin 1), 0.89 eV for Bi on Se (−), 1.93 eV for Co on Bi (−, spin 5/2), 2.31 eV for interstitial Co (−), 2.63 eV for Co on Se (−) and 2.65 eV for the Bi vacancy (−). Where a defect costs more at a greater charge, by these energies it never takes that charge with the Fermi level in the gap. Around the Co vacancy (3−), its 3 nearest Se (at first 2.45 Å away) move about 0.1 Å outwards, and its 3 nearest Bi (at first 2.63 Å away) move about 0.05 Å inwards.", "The Bi vacancy (4+), the Se vacancy (2+), the Se vacancy (+), Bi on Se (+), Co on Bi (2+), Co on Bi (+), Co on Se (5+), Co on Se (2+), Co on Se (4+), Se on Bi (3+) and Se on Bi (2+) are left out, since each doesn't hold that charge here, and takes electrons from the valence band or from distant atoms. Interstitial Bi (2+), the Bi vacancy (3−), the Bi vacancy (2−), the Se vacancy (2−), the Se vacancy (−), interstitial Bi (−), interstitial Co (3−), interstitial Co (2−), interstitial Se (2−), interstitial Se (−), Bi on Co (2−), Bi on Co (−), Bi on Se (3−), Bi on Se (2−), Co on Bi (2−), Co on Se (3−), Co on Se (2−), Se on Bi (−) and Se on Co (−) are left out, since each doesn't hold that charge here, and gives electrons to the conduction band or to distant atoms. Whether a defect holds a charge was tested only in PBEsol or r²SCAN, so a state that is left out might be held with the Fermi level between r²SCAN's band edge and HSE06's. Both limits lie beyond r²SCAN's own band edges, so such a state could pin the Fermi level sooner. A hole or an electron in a wide orbital that is made of a band's own states is taken to move with that band's edge from r²SCAN to HSE06. The formation energies above include that change, which is 0.59 eV for the Co vacancy (3+), 0.29 eV for the Co vacancy (2+, spin 1/2), 0.31 eV for interstitial Bi (+), 0.59 eV for interstitial Bi (5+), 0.29 eV for interstitial Co (4+, spin 1/2), 0.59 eV for Bi on Co (5+, spin 1/2), 1.17 eV for Co on Se (3+), 0.31 eV for the Bi vacancy (−), 0.31 eV for the Co vacancy (3−) and 0.31 eV for the Co vacancy (2−, spin 1/2).", "The remaining notes are on the crystal's structure and ground state.", "Learned potentials relaxed some other structures of this formula and put them higher, and DFT didn't calculate them, so one may still be lower."]}, "run_times": {"this_property": ["Our DFT code, HSE06 single point with band energies (12 atoms, 54 k-points, bands at 3 k-points): 2.3 min on 16 vCPUs (Intel Xeon).", "Our DFT code, HSE06 single point (12 atoms, 54 k-points): 58 s on 16 vCPUs (Intel Xeon).", "Our DFT code, r²SCAN single point with band energies (12 atoms, 5×5×5 k-mesh, bands at 4 k-points): 24 s on 4 vCPUs (Intel Xeon).", "Our DFT code, r²SCAN DFPT permittivity and Born charges with their ground state (12 atoms, 32 k-points): 28 min on 4 vCPUs (Intel Xeon).", "Our DFT code, r²SCAN DFPT Γ-point phonons with their ground state (12 atoms, 32 k-points): 23 min on 16 vCPUs (Intel Xeon).", "pydefect, finite-size charge corrections, 239 runs: 1 to 3 s each on 4 vCPUs, summing to 9.4 min.", "Its runs, timed or not, include those on the perfect crystal, and any on an element, but not those behind its hull of competing phases."]}}